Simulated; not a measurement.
{"formula": "Ni5Rh2Cu", "space_group": "I4/mmm", "property": "orbital make-up of the electronic states", "method": {"name": "r²SCAN, with Löwdin's projections of the states", "program": "our DFT code", "known_error": "In our tests on 61 crystals, our DFT code and VASP agreed within 0.05 eV on a centre and 1 point on a share nine times in ten, but another choice of orbitals often changes a share by 10 to 60% of itself, and typically moves a centre by 0.1 eV, or by 0.3 for an early metal's d and 0.7 for a metal's p."}, "notes": ["Our DFT code projects the states on free atoms' orbitals, made orthogonal by Löwdin's method, and our own script averages over energy, so counts and shares are approximate.", "A shell's centre is the mean energy of the middle 80% of its filled states, over all its element's atoms, and its marks are the means around their 10% and 90% points. Its count includes its share of the bonds, so a formally empty shell has one too.", "Energies are from the Fermi level, and states are counted down to −12 eV. A shell may have gaps between its marks, so its centre is a mean and needn't be a level. Weight in a distant band can pull a mark far out, and the centre too.", "Densities of states are of both spins, and are converged to about 5%, except beside narrow peaks and in dips. Those at the Fermi level are averaged over about 0.1 eV, so beside a steep edge they take in its tail.", "The rest of the states lies in shells that aren't named, such as most elements' outer s, or in no orbital, as between the atoms. Most metals' empty p shells aren't projected on, so their neighbours' counts and shares take in part of that weight.", "The remaining notes are on the crystal's structure and ground state.", "r²SCAN can give a metal moments that are too large, or that the real one lacks, and can choose the wrong order."], "caution": "The crystal's structure or ground state is in some doubt; see the notes after the results.", "values": {"filled_shells": {"Ni 3d": {"electrons_per_atom": 8.8, "centre_eV": -2.12, "lower_mark_eV": -4.2, "upper_mark_eV": -0.6}, "Rh 4d": {"electrons_per_atom": 8.3, "centre_eV": -3.18, "lower_mark_eV": -5.5, "upper_mark_eV": -0.7}, "Cu 3d": {"electrons_per_atom": 9.7, "centre_eV": -2.96, "lower_mark_eV": -4.3, "upper_mark_eV": -1.3}}, "states_at_the_fermi_level_per_eV_per_atom": 0.84, "mean_states_per_eV_per_atom_in_ranges_from_the_fermi_level": {"−1.5 to 0 eV": 1.8, "−0.3 to 0 eV": 1.06, "0 to 0.3 eV": 0.91, "0 to 1.5 eV": 0.68}, "shares_at_the_fermi_level_percent": {"Ni 3d": 63, "Rh 4d": 22, "Cu 3d": 4, "the rest": 11}, "states_at_the_fermi_level_per_eV_per_atom_of_its_element": {"Ni 3d": 0.85, "Rh 4d": 0.74, "Cu 3d": 0.24}}, "structure": {"cell": {"a": 3.653, "c": 13.922}, "sites": [["Ni", "2a", 0, 0, 0], ["Ni", "8g", 0, 0.5, 0.1197], ["Rh", "4e", 0, 0, 0.2515], ["Cu", "2b", 0, 0, 0.5]], "relaxed_in": "r²SCAN", "starting_structure": "a calculated one from the Alexandria database"}, "ground_state": {"method": "r²SCAN", "program": "our DFT code", "energy_above_hull_meV_per_atom": 48, "magnetic_order": "ferromagnetic"}, "notes_on_the_results": {"notes": ["Within 1.5 eV of the Fermi level the density of states, per eV and atom and averaged over about 0.1 eV, is highest (2.50) at −1.30 eV. Within 1.5 eV of the Fermi level it is lowest (0.30) at +1.20 eV.", "The remaining notes are on the crystal's structure and ground state.", "The ground state leaves out spin–orbit coupling, which is strong on Rh, and can change or remove the moments, and with them the order and any gap."]}, "run_times": {"this_property": ["Our DFT code, r²SCAN single point with density of states (8 atoms, 10×10×10 k-mesh, 19×19×19 k-mesh for the density of states, spin-polarised): 47 s on 16 vCPUs (AMD EPYC)."]}}